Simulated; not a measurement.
{"formula": "Zr5MnSb3", "space_group": "P-62m", "property": "magnetic ground state among collinear orders", "method": {"name": "r²SCAN", "program": "dft", "known_error": "On metals of V to Ni other than oxides and halides in our tests, it told rightly whether a magnet has a net moment or is an antiferromagnet in 82 of 96, made strong magnets' net moments 14% too large on average, and gave moments to 13 of 22 that have no magnetic order. Its competing phases and elements may have used one too. Put on one zero, their energies agreed within 0.13 meV per atom in nine of ten, but about one magnetic run in fifty ended in another state."}, "notes": ["The moments are spins alone, and a site's is that within a sphere whose radius is about 0.4 of its atom's shortest bond.", "A label such as Zr1 counts that element's sites, in the structure's order.", "The values with spin–orbit coupling rest on a further run, with no atom moved and the spins started along c. All the others leave it out.", "r²SCAN can give a metal moments that are too large, or that the real one lacks, and can choose the wrong order."], "caution": "Some of these results are doubtful; see the notes after them.", "values": {"magnetic_order": "antiferromagnetic", "kind_of_order_is_decided_in_this_method": true, "net_moment_μB_per_formula_unit": 0.0, "site_moments_μB": {"Zr1": [0.23, -0.23], "Mn": [3.39, -3.39]}, "with_spin_orbit": {"sizes_of_spin_moments_μB": {"Zr": {"from": 0.0, "to": 0.24}, "Mn": 3.38}}, "without_it_on_the_same_k_points": {"sizes_of_spin_moments_μB": {"Zr": {"from": 0.0, "to": 0.24}, "Mn": 3.38}}, "list_of_orders": [{"order": "parallel spins", "energy_meV_per_magnetic_atom": 0}, {"order": "spins opposed in none of the Mn–Mn pairs at 2.92 Å and 1/3 at 8.67 Å", "energy_meV_per_magnetic_atom": 20}, {"order": "the ground state's order (spins opposed in half of the Mn–Mn pairs at 2.92 Å and 2/3 at 8.67 Å)", "energy_meV_per_magnetic_atom": 37}, {"order": "spins opposed in none of the Mn–Mn pairs at 2.92 Å and 2/3 at 8.67 Å", "energy_meV_per_magnetic_atom": 42}, {"order": "spins opposed in all of the Mn–Mn pairs at 2.92 Å and 2/3 at 8.67 Å", "energy_meV_per_magnetic_atom": 67}]}, "structure": {"cell": {"a": 8.689, "c": 5.826}, "sites": [["Zr", "3f", 0.2555, 0, 0], ["Zr", "3g", 0.7137, 0, 0.5], ["Zr", "4h", "1/3", "2/3", 0.2518], ["Mn", "2e", 0, 0, 0.2854], ["Sb", "3f", 0.6093, 0, 0], ["Sb", "3g", 0.3725, 0, 0.5]], "relaxed_in": "r²SCAN", "starting_structure": "a calculated one from the Materials Cloud three-dimensional crystals database, as copied in the data set Massive Atomic Diversity"}, "ground_state": {"method": "r²SCAN", "program": "dft", "energy_above_hull_meV_per_atom": 56}, "notes_on_the_results": {"notes": ["By their coarse meshes of k-points, the list's energies can be several meV off.", "The crystal's relaxation began in space group P6_3/mcm with 18 atoms in the primitive cell, and didn't keep that symmetry.", "Spins are opposed in all of the Mn–Mn pairs at 2.50 Å and in none at 3.33 Å. The spins form (011) layers 2.0 to 2.6 Å apart, two up and two down. In the usual hexagonal axes of the undistorted crystal, they are (101) layers.", "This is the lowest state found from seven collinear starts. The list's distances and energies, per Mn, are from rougher runs with fewer k-points, on the structure relaxed from parallel spins. With the two compared states relaxed and with the full k-points, this state lies 16.3 meV per Mn below parallel spins. The list leaves out further states, from +52 up.", "This order ends lower than in the list, after a relaxation that shifts atoms by up to 0.21 Å."]}}